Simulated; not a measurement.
{"formula": "K2Zn(CN)4", "space_group": "Fd-3m", "property": "the elastic constants, and the bulk, shear and Young's moduli", "method": {"name": "small strains, starting from the crystal as relaxed in optB88-vdW", "program": "VASP 6.6.1", "run_in": "optB88-vdW", "as_run": ["VASP strained the relaxed crystal, in optB88-vdW."], "in_general": "The cell is strained slightly along each independent direction, its atoms are relaxed, and the elastic constants are read from the stresses, in the ground state's own method and magnetic order. The moduli are Hill's means for a dense polycrystal at 0 K. They say how a perfect crystal gives at first, and nothing of when it yields or breaks. Our DFT code, VASP or ABINIT gives the forces and stresses, and our own scripts fit the constants to them. Outside our DFT code they also relax the atoms, and they correct VASP's stress for its cutoff."}, "notes": ["VASP strained the relaxed crystal, in optB88-vdW."], "structure": {"origin_choice": 2, "cell": {"a": 12.454}, "sites": [["K", "16c", 0, 0, 0], ["Zn", "8b", 0.375, 0.375, 0.375], ["C", "32e", 0.2821, 0.2821, 0.2821], ["N", "32e", 0.228, 0.228, 0.228]], "relaxed_in": "optB88-vdW", "starting_structure": "a calculated one from the Materials Project"}, "values": {"bulk_modulus_in_GPa": 20, "shear_modulus_in_GPa": 3, "Young's_modulus_in_GPa": 10}, "notes_on_the_results": {"notes": ["Elastic constants in GPa (atoms relaxed under strains of about 1%): C₁₁ = 26.9, C₁₂ = 17.0, C₄₄ = 2.7.", "A polycrystal, by Hill's mean: bulk modulus 20.3 GPa, shear modulus 3.5 GPa, Young's modulus 9.9 GPa, Poisson's ratio 0.42."]}, "run_times": {"this_calculation": ["The learned potential PET-OMat, finite-difference Hessian to precondition DFT's relaxation, 3 runs (22 atoms): 14 to 16 s each on 4 vCPUs (AMD EPYC), summing to 45 s.", "VASP, optB88-vdW relaxation in a fixed cell for the elastic constants, 3 runs (22 atoms, 4×4×4 k-mesh): from 73 s (1 step) to 9.5 min (5 steps) on 32 vCPUs, summing to 18 min.", "Together these used 9.8 vCPU-hours."]}}